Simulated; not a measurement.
{"title": "A matched pair for the selective deposition of HfO₂: HfCp₂Me₂, with SiMe₂(NMe₂)₂ as the inhibitor, on W(110) and on SiO₂", "precursor": "HfCp₂Me₂ [bis(cyclopentadienyl)dimethylhafnium]", "inhibitor": "SiMe₂(NMe₂)₂ [bis(dimethylamino)dimethylsilane]", "co-reactant": "H₂O [water]", "series": ["Selective deposition: each precursor, after SiMe₂(NMe₂)₂ [bis(dimethylamino)dimethylsilane], on two surfaces. The first is bare W(110), and the second is amorphous SiO₂ with 4.1 OH per nm²", "Selective deposition: HfCp₂Me₂ [bis(cyclopentadienyl)dimethylhafnium], after each inhibitor, on two surfaces. The first is bare W(110), and the second is amorphous SiO₂ with 4.1 OH per nm²"], "method": "Plane-wave PAW DFT, on periodic slabs. Learned potentials quenched any glass and proposed the poses and paths, and r²SCAN+rVV10 refined the lowest, so it gives the structures, bond lengths and charges. The other functionals' energies are single points on those structures, with hybrids only where the slab has a gap. A lower pose or path may exist, and only a few sorts of first reaction were searched. On a layer those were up to three sorts at what is left of the surface, and one attack on the inhibitor.", "known_errors": "Such calculations failed our test of whether they predict a measured selectivity. A kinetic rule, which we fixed beforehand, turned their energies into a call of growth on one surface, on the other, or with no selectivity. It was right for 22 of 50 published cases (44%), where always saying “no selectivity” is right for 25. Of the 25 selective cases it got 6 and had 3 backwards, and it called 9 of the other 25 selective. Where all the functionals agreed it was right for 19 of 38. On 24 further cases it got 11, as does that same guess. This tests the slabs, the energies and that rule together, and says nothing of any one energy's accuracy. The simpler comparisons of rates that are given here weren't tested themselves, and neither they nor the methods' agreement should be read as a forecast of whether or where a film grows. Each surface is one small, ideal patch, which is taken to stay as it is. A rate is that of the most reactive site that was found, however scarce, so a face with few such sites can seem as reactive as one with many. Steps, grain boundaries, dirt, later reactions, the precursor's decomposition in the gas and the growth of nuclei are left out, so a ratio of first steps' rates isn't a film's selectivity. This method's transition states missed our check against measurements: r²SCAN+rVV10 put 18 of 19, mostly of small molecules on silicon and metals, lower against the gas than experiments do, and was off by 0.38 eV on average (76% of their mean size, or 3.7 decades in a rate at 250 °C), and rev-vdW-DF2 by 0.30 eV (59%). A second check judged r²SCAN+rVV10's mean errors by pass marks that we fixed beforehand. Its measurements are mostly of small molecules, and its desorptions mostly of weakly bound ones, near 200 K. The 55 free-energy barriers to desorption from metals were 22% off, mostly too high, which passes, but is no better than guessing one value for all (rev-vdW-DF2 was 30% off, mostly too low, and misses). Without Au and Ag r²SCAN+rVV10's error is 32%, which would miss. The 31 on bare oxides and graphite were 18% off, which passes (rev-vdW-DF2 was 29% off, and misses). The 20 prefactors of desorption were 1.5 decades off, mostly too high, which only just passes, but is no better than guessing one value for all. The 16 free-energy barriers to a first reaction on metals were 26% off, mostly too low, which misses (rev-vdW-DF2 was 26% off, mostly too low, and misses). The 14 free-energy barriers to a layer's decomposition on metals were 51% off, mostly too high, which misses, and is no better than guessing one value for all (rev-vdW-DF2 was 50% off, and misses). The worst was four times too high, in a perfect layer that left its fragments no free site, and 3 more layers gave no value. The 10 chances that a precursor reacts at a collision were 4.2 decades off, too high in 8, which misses, and is no better than guessing one value for all (rev-vdW-DF2 was 4.0 decades off, too high in 8, and misses). About half of those references are our estimates from the dose that saturates a face, whereas the calculation is for its best site. The 12 chances that H₂ or CH₄ reacts at a collision with a metal were 1.6 decades off, too high in 12, which passes (rev-vdW-DF2 was 1.0 decades off, too high in 10, and passes). The 43 full layers' densities were 27% off, which misses. On metals the outcome was right for 42 of 43 molecules that react on heating, and 18 of 27 that leave whole, which misses. Another 5 of its slowest cases hadn't ended. No rate was checked for a precursor of Mo, Ru or Hf, on a native oxide, or for any precursor on a layer. The SiO₂ slab isn't in its lowest form. The values here count from the slab as it was prepared, unless they say otherwise.", "definitions": "Energies are electronic ones, in eV, with no zero-point term. A binding energy, a top and a reaction energy count from the surface and the molecule apart, and are negative where they lie lower. A reaction's top is its highest saddle, or what stands in for one, and its products may lie higher still. Its barrier is that top above the whole molecule's bound state, as it's given. No barrier was searched between that state and the gas or a path's start, so the desorption barrier is taken as the binding's size. A reaction's values are those of the site where its path was followed, and its product may lie lower at another. A table of the fastest reaction's rates takes each method's own fastest at each temperature. But on a layer each reaction's way in from the gas was followed too, and gives the top where it's the harder step. A layer's loss counts from the intact layer, with any co-reactant apart. It's that of one of the better-held molecules, so a weaker one may go sooner, and the last ones later. A method that has no value for it is given r²SCAN+rVV10's in the fates. Those and the uptakes are a freshly dosed layer's, before any co-reactant. A star marks what is bound to the surface, and ·H a molecule or ligand that has taken up a hydrogen.", "rates": {"about": "Rates are by transition-state theory, from each named method's energies on r²SCAN+rVV10's structures, with a value for each temperature. The spread is the range of the methods' logarithms. rev-vdW-DF2 and optB88-vdW are close kin, so their agreement shows little. Gases are ideal, with their translation, rigid rotation, symmetry number and spin. Calculated vibrations are r²SCAN+rVV10's harmonic ones, of the whole molecule and of the surface's light atoms that it engages. A small imaginary one counts as real, and any under 50 cm⁻¹ is raised to that. Estimated vibrations come from a rule of ours, which turns a gas's rigid motions into soft vibrations and is fitted to calculated ones, so their prefactors are only typical ones. On 919 calculated states, most of them outside that fit, it misses the free energy's thermal part by 12% on average (about 13-fold in a rate at 280 °C), and by far more with bulky ligands, so it's shifted to match a like calculated state where there is one. For a bulky precursor that is bonded or reacting on an insulator's layer, that shift instead comes from fits of ours to how tightly its structure is held, made on about 4,000 calculated states. With each face left out in turn, they miss those states' thermal part by 5% on average (about threefold in a rate at 250 °C). They're less sure in the most crowded states, and at a top that is no saddle. On a conductor's layer the same fits are used, and are less sure, since they were made on insulators. They're corrected there by half of their mean miss on the clean face, for that precursor or else for others. Every site is taken to cover 0.2 nm², to match the calculated one, to ignore its neighbours and to trap each molecule that strikes it while it's empty. Desorption follows from that by detailed balance. “At once” marks a constant over kT/h, about 10¹³ s⁻¹, where this theory fails and no spread is given. A reaction's rate is how fast an unreacted site is converted for good, if that were its only reaction. A product can fall back until its by-product leaves, or until a further step uses it up, which is assumed to take a second. Only the time that a site spends unreacted is counted, so a rate can exceed that step's. A layer's group that leaves as a molecule counts as lost only once it's in the gas. An H atom that splits off an arriving molecule on a metal is assumed not to return. The rate includes the wait for a molecule, so it can't exceed the collisions, and methods that all reach that limit may still differ on the barrier. Tunnelling, other conformers and a weakly bound molecule's free gliding are left out, so the spread isn't the whole error. These are single steps on an ideal face, and not rates of growth.", "celsius": [150, 250, 350], "pressures_Pa": {"precursor": 10, "inhibitor": 100, "co-reactant": 100}}, "surfaces": {"W(110)": {"is": "bare W(110)", "work_function_eV": {"r²SCAN+rVV10": 4.99}}, "SiO₂": {"is": "amorphous SiO₂ with 4.1 OH per nm²", "note": "This is one patch of 1.5 nm² of one glass, whose sites differ from each other and from other patches'. It has strained small rings, and hollows about 5 Å deep.", "slab's_band_edges_from_the_vacuum_eV": {"r²SCAN+rVV10": {"highest_filled": -8.15, "lowest_empty": -1.93}, "HSE06-D3(BJ)": {"highest_filled": -9.09, "lowest_empty": -1.75}}}}, "precursor_on_the_clean_surfaces": {"SiO₂": {"cell": "1.45 nm², 101 atoms before the gas, 1×1 k-points and 540 eV", "whole_molecule": {"held_by": "no bond or hydrogen bond, going by distances", "shortest_distances_Å": {"its C to the face's H": 2.1}, "bader_charge_of_the_bound_molecule_e": 0.06, "binding_energy_eV": {"r²SCAN+rVV10": -1.2, "rev-vdW-DF2": -1.09, "optB88-vdW": -1.44, "HSE06-D3(BJ)": -1.35, "ωB97M-V": -1.3, "spread": "0.35 eV (29%)"}, "vibrations": "calculated", "desorption": {"log10_prefactor_per_second_at_250_C": 18.1, "log10_rate_constant_per_second": {"r²SCAN+rVV10": [5.3, 7.8, 9.4], "rev-vdW-DF2": [6.6, 8.9, 10.3], "optB88-vdW": [5.5, 7.5], "HSE06-D3(BJ)": [3.4, 6.3, 8.2], "ωB97M-V": [4.1, 6.8, 8.6]}}}, "fastest_reaction_by_r²SCAN+rVV10_at_250_C": {"equation": "O–H* + HfCp₂Me₂ → O–Hf(C₅H₅)₂Me* + CH₄", "doubts": ["Some of these results are doubtful; see the notes after them."], "sort": "exchange of its Me with the face's O–H", "lengths_at_its_top_Å": {"O–H, parting": 1.31, "Hf–C, parting": 2.43, "H–C, forming": 1.32, "Hf–O, forming": 3.58}, "reaction_energy_with_the_by_product_in_the_gas_eV": {"r²SCAN+rVV10": -2.51, "rev-vdW-DF2": -2.42, "optB88-vdW": -2.74, "HSE06-D3(BJ)": -2.58, "ωB97M-V": -2.59, "spread": "0.32 eV (13%)"}, "desorption_barrier_of_the_by_product_eV": {"r²SCAN+rVV10": 0.16, "rev-vdW-DF2": 0.15, "optB88-vdW": 0.22, "HSE06-D3(BJ)": 0.18, "ωB97M-V": 0.18, "spread": "0.07 eV (44%)"}, "vibrations": "calculated", "log10_prefactor_per_second_at_250_C": 12.4, "notes_on_the_results": {"doubts": ["Another proposed path, which might be lower, came to nothing in DFT."]}}, "other_reactions": [{"equation": "O–H* + HfCp₂Me₂ → O–Hf(C₅H₅)Me₂* + CpH", "doubts": ["Some of these results are doubtful; see the notes after them."], "r²SCAN+rVV10": {"reaction_energy_with_the_by_product_in_the_gas_eV": -0.49}, "notes_on_the_results": {"doubts": ["Its saddle is very loose, or another motion's."]}}]}}, "inhibitor_on_the_clean_surfaces": {"W(110)": {"cell": "1.13 nm², 64 atoms before the gas, 3×3 k-points and 510 eV", "whole_molecule": {"held_by": "2 bonds between its N and the face's W", "shortest_distances_Å": {"its N to the face's W": 2.38}, "its_most_stretched_bond": "Si–N, by 5%", "bader_charge_of_the_bound_molecule_e": -0.11, "binding_energy_eV": {"r²SCAN+rVV10": -1.95, "rev-vdW-DF2": -1.6, "optB88-vdW": -1.61, "spread": "0.35 eV (18%)"}, "vibrations": "calculated", "desorption": {"log10_prefactor_per_second_at_250_C": 20.9, "log10_rate_constant_per_second": {"r²SCAN+rVV10": [-1.4, 2.9, 5.7], "rev-vdW-DF2": [2.7, 6.2, 8.5], "optB88-vdW": [2.5, 6.1, 8.4], "spread": [4.1, 3.3, 2.8]}}}, "fastest_reaction_by_r²SCAN+rVV10_at_250_C": {"equation": "SiMe₂(NMe₂)₂ → C₆H₁₇N₂Si* + H*, by C–H scission", "sort": "scission of one of its C–H bonds", "lengths_at_its_top_Å": {"C–H, parting": 1.41}, "bader_charge_of_the_gas's_atoms_at_its_end_e": -0.96, "barrier_eV": {"r²SCAN+rVV10": 0.21, "rev-vdW-DF2": 0.23, "optB88-vdW": 0.34, "spread": "0.13 eV (62%)"}, "top_eV": {"r²SCAN+rVV10": -1.74, "rev-vdW-DF2": -1.37, "optB88-vdW": -1.27, "spread": "0.47 eV (27%)"}, "vibrations": "calculated and estimated", "log10_prefactor_per_second_at_250_C": 12.4}, "log10_rate_of_the_fastest_reaction_per_site_per_second": {"r²SCAN+rVV10": [5.3, 5.3, 5.2], "rev-vdW-DF2": [5.3, 5.3, 5.2], "optB88-vdW": [5.3, 5.3, 5.2], "spread": [0.0, 0.0, 0.0]}, "other_reactions": [{"equation": "SiMe₂(NMe₂)₂ → SiMe₂(NMe₂)* + NMe₂*", "doubts": ["Some of these results are doubtful; see the notes after them."], "notes_on_the_results": {"doubts": ["On its path the molecule comes near its periodic image, so the values include that contact.", "Its reaction energy is that of a lower form of the product, to which no way was calculated."]}}]}, "SiO₂": {"cell": "1.45 nm², 101 atoms before the gas, 1×1 k-points and 540 eV", "whole_molecule": {"held_by": "2 hydrogen bonds between its N and the face's H", "shortest_distances_Å": {"its N to the face's H": 1.6}, "bader_charge_of_the_bound_molecule_e": 0.17, "binding_energy_eV": {"r²SCAN+rVV10": -1.3, "rev-vdW-DF2": -1.23, "optB88-vdW": -1.45, "HSE06-D3(BJ)": -1.28, "ωB97M-V": -1.21, "spread": "0.24 eV (18%)"}, "vibrations": "calculated", "desorption": {"log10_prefactor_per_second_at_250_C": 20.2, "log10_rate_constant_per_second": {"r²SCAN+rVV10": [5.7, 8.5, 10.3], "rev-vdW-DF2": [6.5, 9.1, 10.9], "optB88-vdW": [3.9, 7.0, 9.1], "HSE06-D3(BJ)": [5.9, 8.6, 10.4], "ωB97M-V": [6.7, 9.3, 11.0], "spread": [2.8, 2.3, 1.9]}}}, "fastest_reaction_by_r²SCAN+rVV10_at_250_C": {"equation": "O–H* + SiMe₂(NMe₂)₂ → O–SiMe₂(NMe₂)* + HNMe₂", "sort": "exchange of its NMe₂ with the face's O–H", "lengths_at_its_top_Å": {"O–H, parting": 1.95, "H–N, forming": 1.02, "Si–O, forming": 2.2}, "barrier_eV": {"r²SCAN+rVV10": 0.5, "rev-vdW-DF2": 0.55, "optB88-vdW": 0.45, "HSE06-D3(BJ)": 0.6, "ωB97M-V": 0.35, "spread": "0.25 eV (50%)"}, "top_eV": {"r²SCAN+rVV10": -0.8, "rev-vdW-DF2": -0.68, "optB88-vdW": -0.99, "HSE06-D3(BJ)": -0.69, "ωB97M-V": -0.86, "spread": "0.31 eV (39%)"}, "desorption_barrier_of_the_by_product_eV": {"r²SCAN+rVV10": 0.41, "rev-vdW-DF2": 0.37, "optB88-vdW": 0.54, "HSE06-D3(BJ)": 0.41, "ωB97M-V": 0.45, "spread": "0.17 eV (41%)"}, "vibrations": "calculated", "log10_prefactor_per_second_at_250_C": 11.3}, "log10_rate_of_the_fastest_reaction_per_site_per_second": {"r²SCAN+rVV10": [3.6, 2.3, 1.4], "rev-vdW-DF2": [2.3, 1.2, 0.4], "optB88-vdW": [4.6, 4.1, 2.9], "HSE06-D3(BJ)": [2.3, 1.2, 0.4], "ωB97M-V": [4.4, 2.9, 1.8], "spread": [2.3, 2.9, 2.5]}}}, "inhibitor_layers": {"W(110)": {"form": "a layer of SiC₄H₁₂N and C₂H₆N from SiMe₂(NMe₂)₂, held by Si–W and N–W bonds (SiMe₂(NMe₂)₂ → SiC₄H₁₂N* + C₂H₆N*)", "molecules_in_the_cell": 2, "molecules_per_nm2": 1.3, "height_Å": 4.6, "bonds_to_the_face_of_its_largest_fragment": {"Si–W": {"for_each_molecule": 2.0, "mean_Å": 2.73}, "N–W": {"for_each_molecule": 1.0, "mean_Å": 2.28}}, "share_of_the_face_hidden_from_above": 0.83, "widest_opening_from_above_Å": 2.0, "widest_opening_with_one_missing_Å": 6.2, "energy_of_adding_the_first_eV": {"r²SCAN+rVV10": -3.34, "rev-vdW-DF2": -3.0, "optB88-vdW": -2.93, "spread": "0.41 eV (12%)"}, "loss_by_heat": {"equation": "C₄H₁₂NSi* → CH₃* + C₃H₉NSi*", "doubts": ["Only the scission of one of each molecule's Si–C bonds was searched. Its other bonds may part far sooner.", "Some of these results are doubtful; see the notes after them."], "top_eV": {"r²SCAN+rVV10": 0.74, "rev-vdW-DF2": 0.73, "optB88-vdW": 0.76, "spread": "0.03 eV (4%)"}, "vibrations": "calculated and estimated", "log10_rate_of_crossing_its_top_per_molecule_per_second": {"r²SCAN+rVV10": [4.2, 5.9, 7.0], "rev-vdW-DF2": [4.4, 6.0, 7.1], "optB88-vdW": [4.0, 5.7, 6.9], "spread": [0.4, 0.3, 0.2]}, "notes_on_the_results": {"doubts": ["By r²SCAN+rVV10 at 250 °C its product mostly falls back, so its rate of crossing is an upper limit on its decomposing by this path.", "In C₄H₁₂NSi* → CH₃* + C₃H₉NSi* nothing was followed to the gas. Its products lie where the path ended, which may be far above their lowest places. So the molecule may decompose nearly as fast as it crosses that top."]}}, "loss_by_H₂O": {"equation": "C₄H₁₂NSi* + H₂O → C₄H₁₃NOSi + H*", "doubts": ["Some of these results are doubtful; see the notes after them."], "top_eV": {"r²SCAN+rVV10": -0.08, "rev-vdW-DF2": 0.04, "optB88-vdW": 0.07, "spread": "0.15 eV"}, "reaction_energy_with_the_by_product_in_the_gas_eV": {"r²SCAN+rVV10": 0.48, "rev-vdW-DF2": 0.45, "optB88-vdW": 0.45, "spread": "0.03 eV (6%)"}, "vibrations": "calculated", "log10_rate_per_molecule_per_second": {"r²SCAN+rVV10": [-5.7, -0.9, 2.3], "rev-vdW-DF2": [-2.1, 1.9], "optB88-vdW": [1.7, 2.1]}, "notes_on_the_results": {"doubts": ["Its path passes through a minimum at -1.71 eV in r²SCAN+rVV10, and its rate includes the wait there, with another state's vibrations standing in for that minimum's.", "The layer is crowded, in that its weakest molecule gains 0.4 eV less than a lone one in r²SCAN+rVV10. Any one molecule's loss can relieve that, so a fast loss may only thin the layer."]}}}, "SiO₂": {"form": "a layer of SiC₄H₁₂N from SiMe₂(NMe₂)₂, held by Si–O bonds, in place of some of the face's H (SiMe₂(NMe₂)₂ + H* → SiC₄H₁₂N* + C₂H₇N)", "molecules_in_the_cell": 3, "molecules_per_nm2": 2.1, "height_Å": 3.8, "bonds_to_the_face": {"Si–O": {"for_each_molecule": 1.0, "mean_Å": 1.68}}, "share_of_the_face_hidden_from_above": 0.74, "widest_opening_from_above_Å": 4.0, "widest_opening_with_one_missing_Å": 6.1, "face's_protons_left_in_the_cell": {"O–H": 3}, "energy_of_adding_the_first_eV": {"r²SCAN+rVV10": -1.47, "rev-vdW-DF2": -1.4, "optB88-vdW": -1.56, "HSE06-D3(BJ)": -1.49, "ωB97M-V": -1.41, "spread": "0.16 eV (11%)"}, "loss_by_heat": {"equation": "C₄H₁₂NOSi* + H* → C₄H₁₃NOSi", "doubts": ["Some of these results are doubtful; see the notes after them."], "top_eV": {"r²SCAN+rVV10": 2.06, "rev-vdW-DF2": 1.89, "optB88-vdW": 1.96, "HSE06-D3(BJ)": 2.03, "ωB97M-V": 2.03, "spread": "0.17 eV (8%)"}, "reaction_energy_with_the_by_product_in_the_gas_eV": {"r²SCAN+rVV10": 2.52, "rev-vdW-DF2": 2.26, "optB88-vdW": 2.59, "HSE06-D3(BJ)": 2.54, "ωB97M-V": 2.56, "spread": "0.33 eV (13%)"}, "vibrations": "calculated", "log10_rate_per_molecule_per_second": {"r²SCAN+rVV10": [-11.2, -6.6, -3.4], "rev-vdW-DF2": [-9.2, -4.9, -2.0], "optB88-vdW": [-10.5, -5.7, -2.6], "HSE06-D3(BJ)": [-10.9, -6.3, -3.2], "ωB97M-V": [-10.9, -6.3, -3.2], "spread": [2.0, 1.7, 1.4]}, "notes_on_the_results": {"doubts": ["Another proposed path, which might be lower, came to nothing in DFT.", "A path with a saddle 0.22 eV lower was passed over, for its poorer product or its other stages.", "The layer is crowded, in that its weakest molecule gains 0.5 eV less than a lone one in r²SCAN+rVV10. Any one molecule's loss can relieve that, so a fast loss may only thin the layer."]}}, "loss_by_H₂O": {"equation": "C₄H₁₂NSi* + H₂O → C₄H₁₃NOSi + H*", "doubts": ["Some of these results are doubtful; see the notes after them."], "top_eV": {"r²SCAN+rVV10": 0.93, "rev-vdW-DF2": 0.92, "optB88-vdW": 0.92, "HSE06-D3(BJ)": 1.05, "ωB97M-V": 1.04, "spread": "0.13 eV (14%)"}, "reaction_energy_with_the_by_product_in_the_gas_eV": {"r²SCAN+rVV10": 0.35, "rev-vdW-DF2": 0.25, "optB88-vdW": 0.52, "HSE06-D3(BJ)": 0.47, "ωB97M-V": 0.52, "spread": "0.27 eV (77%)"}, "vibrations": "calculated", "log10_rate_per_molecule_per_second": {"r²SCAN+rVV10": [-10.5, -8.3, -6.8], "rev-vdW-DF2": [-10.3, -8.2, -6.7], "optB88-vdW": [-10.3, -8.2, -6.7], "HSE06-D3(BJ)": [-11.8, -9.4, -7.7], "ωB97M-V": [-11.7, -9.3, -7.7], "spread": [1.5, 1.2, 1.0]}, "notes_on_the_results": {"doubts": ["The layer is crowded, in that its weakest molecule gains 0.5 eV less than a lone one in r²SCAN+rVV10. Any one molecule's loss can relieve that, so a fast loss may only thin the layer."]}}}}, "precursor_on_a_full_layer": {"W(110)": {"note": "These take the layer as given, though r²SCAN+rVV10 doesn't show it to stay at 150 or 250 or 350 °C.", "cell": "1.48 nm², with 138 atoms in the slab and its layer, 2×2 k-points and a cutoff of 510 eV", "not_searched": ["The clean face's reaction HfCp₂Me₂ → C₁₂H₁₅Hf* + H*, by C–H scission wasn't searched here."], "whole_molecule": {"held_by": "no bond or hydrogen bond, going by distances", "shortest_distances_Å": {"its H to an inhibitor's H": 2.1}, "height_of_its_Hf_above_the_undisturbed_layer's_highest_heavy_atom_Å": 3.2, "bader_charge_of_the_bound_molecule_e": -0.02, "binding_energy_eV": {"r²SCAN+rVV10": -0.75, "rev-vdW-DF2": -0.64, "optB88-vdW": -0.89, "spread": "0.25 eV (33%)"}, "vibrations": "estimated", "desorption": {"log10_prefactor_per_second_at_250_C": 17.8, "log10_rate_constant_per_second": {"r²SCAN+rVV10": [10.1, 11.6, 12.6], "rev-vdW-DF2": [11.6, 12.8, "at once"], "optB88-vdW": [8.6, 10.3]}}}, "fastest_reaction_by_r²SCAN+rVV10_at_250_C": {"equation": "[C₂H₆N]* + HfCp₂Me₂ → Me* + [C₂H₆N]Hf(C₅H₅)₂Me, where the inhibitor's group is in square brackets", "doubts": ["Some of these results are doubtful; see the notes after them."], "sort": "an attack at the N that anchors the inhibitor, with a ligand going to the face's W", "lengths_at_its_top_Å": {"Hf–C, parting": 4.47, "Hf–N, forming": 2.94}, "barrier_eV": {"r²SCAN+rVV10": 2.12, "rev-vdW-DF2": 2.14, "optB88-vdW": 2.22, "spread": "0.10 eV (5%)"}, "top_eV": {"r²SCAN+rVV10": 1.36, "rev-vdW-DF2": 1.51, "optB88-vdW": 1.34, "spread": "0.17 eV (12%)"}, "reaction_energy_with_the_by_product_in_the_gas_eV": {"r²SCAN+rVV10": 0.09, "rev-vdW-DF2": 0.1, "optB88-vdW": 0.19, "spread": "0.10 eV"}, "vibrations": "estimated", "log10_prefactor_per_second_at_250_C": 10.4, "notes_on_the_results": {"doubts": ["The surface without what leaves was built afresh from the undisturbed layer, which gave a lower form than the search's own. No path to that form was searched."]}}, "log10_rate_of_the_fastest_reaction_per_site_per_second": {"r²SCAN+rVV10": [-19.3, -16.3, -14.2], "rev-vdW-DF2": [-21.0, -17.7, -15.4], "optB88-vdW": [-19.0, -16.0, -14.0], "spread": [2.0, 1.7, 1.4]}, "other_reactions": [{"equation": "HfCp₂Me₂ → Hf(C₅H₅)₂Me* + Me*", "doubts": ["Some of these results are doubtful; see the notes after them."], "notes_on_the_results": {"doubts": ["At 250 °C its product mostly falls back.", "Its saddle wasn't followed down to the reactants and the products.", "The search moved inhibitors by up to 2.6 Å across the face, and the energies include that. No barrier to those moves was calculated, so the layer may block more than this shows."]}}]}, "SiO₂": {"cell": "1.45 nm², with 152 atoms in the slab and its layer, 1×1 k-points and a cutoff of 540 eV", "not_searched": ["The clean face's reaction O–H* + HfCp₂Me₂ → O–Hf(C₅H₅)Me₂* + CpH wasn't searched here."], "whole_molecule": {"held_by": "no bond or hydrogen bond, going by distances", "shortest_distances_Å": {"its H to the face's O": 2.39}, "height_of_its_Hf_above_the_undisturbed_layer's_highest_heavy_atom_Å": 1.4, "bader_charge_of_the_bound_molecule_e": 0.0, "binding_energy_eV": {"r²SCAN+rVV10": -0.84, "rev-vdW-DF2": -0.79, "optB88-vdW": -1.15, "HSE06-D3(BJ)": -0.92, "ωB97M-V": -0.96, "spread": "0.36 eV (43%)"}, "vibrations": "estimated", "desorption": {"log10_prefactor_per_second_at_250_C": 17.8, "log10_rate_constant_per_second": {"r²SCAN+rVV10": [9.1, 10.8, 11.9], "rev-vdW-DF2": [9.7, 11.3, 12.3], "optB88-vdW": [5.5, 7.8, 9.4], "HSE06-D3(BJ)": [8.2, 10.0, 11.3], "ωB97M-V": [7.6, 9.6, 10.9], "spread": [4.2, 3.5, 2.9]}}}, "fastest_reaction_by_r²SCAN+rVV10_at_250_C": {"equation": "O–H* + HfCp₂Me₂ → O–Hf(C₅H₅)₂Me* + CH₄", "sort": "exchange of its Me with the face's O–H", "lengths_at_its_top_Å": {"O–H, parting": 1.13, "Hf–C, parting": 2.49, "H–C, forming": 1.46, "Hf–O, forming": 2.59}, "barrier_eV": {"r²SCAN+rVV10": 1.47, "rev-vdW-DF2": 1.63, "optB88-vdW": 1.62, "HSE06-D3(BJ)": 1.67, "ωB97M-V": 1.46, "spread": "0.21 eV (14%)"}, "top_eV": {"r²SCAN+rVV10": 0.63, "rev-vdW-DF2": 0.83, "optB88-vdW": 0.48, "HSE06-D3(BJ)": 0.75, "ωB97M-V": 0.49, "spread": "0.35 eV (56%)"}, "reaction_energy_with_the_by_product_in_the_gas_eV": {"r²SCAN+rVV10": -1.62, "rev-vdW-DF2": -1.41, "optB88-vdW": -1.79, "HSE06-D3(BJ)": -1.57, "ωB97M-V": -1.87, "spread": "0.46 eV (28%)"}, "desorption_barrier_of_the_by_product_eV": "The products lie under 0.1 eV higher apart than where the path ended, which may be a strained state.", "vibrations": "calculated and estimated", "log10_prefactor_per_second_at_250_C": 11.4}, "log10_rate_of_the_fastest_reaction_per_site_per_second": {"r²SCAN+rVV10": [-10.8, -9.3, -8.2], "rev-vdW-DF2": [-13.3, -11.2, -9.8], "optB88-vdW": [-9.0, -7.8, -6.9], "HSE06-D3(BJ)": [-12.3, -10.4, -9.1], "ωB97M-V": [-9.2, -7.9, -7.1], "spread": [4.3, 3.4, 2.9]}}}, "precursor_on_a_layer_with_one_molecule_missing": {"W(110)": {"note": "These take the layer as given, though r²SCAN+rVV10 doesn't show it to stay at 150 or 250 or 350 °C.", "cell": "1.48 nm², with 111 atoms in the slab and its layer, 2×2 k-points and a cutoff of 510 eV", "not_searched": ["No further reaction was searched, since in the learned potential the precursor reacts freely with the face itself."], "whole_molecule": {"held_by": "bonding of its C to the face's W", "shortest_distances_Å": {"its C to the face's W": 2.16}, "height_of_its_Hf_above_the_undisturbed_layer's_highest_heavy_atom_Å": 0.7, "bader_charge_of_the_bound_molecule_e": -1.04, "binding_energy_eV": {"r²SCAN+rVV10": -1.92, "rev-vdW-DF2": -1.59, "optB88-vdW": -1.52, "spread": "0.40 eV (21%)"}, "vibrations": "estimated", "desorption": {"log10_prefactor_per_second_at_250_C": 19.7, "log10_rate_constant_per_second": {"r²SCAN+rVV10": [-2.9, 1.4, 4.3], "rev-vdW-DF2": [1.0, 4.6, 7.0], "optB88-vdW": [1.8, 5.3, 7.6], "spread": [4.7, 3.9, 3.3]}}}, "fastest_reaction_by_r²SCAN+rVV10_at_250_C": {"equation": "HfCp₂Me₂ → Hf(C₅H₅)₂Me* + Me*", "doubts": ["Some of these results are doubtful; see the notes after them."], "sort": "scission of its Hf–Me bond", "vibrations": "estimated", "notes_on_the_results": {"doubts": ["No barrier was found on the path to its product. By r²SCAN+rVV10 at 250 °C its product mostly falls back, so its rate rests on the assumed further step, and would be higher if that is quicker, as when its parts move apart on the metal or one of them desorbs.", "That nothing hinders its way from the gas is the learned potential's finding alone."]}}, "log10_rate_of_the_fastest_reaction_per_site_per_second": {"r²SCAN+rVV10": [-5.5, -4.5, -4.3], "rev-vdW-DF2": [-6.3, -5.9, -7.4], "optB88-vdW": [-7.8, -7.6, -8.9], "spread": [2.3, 3.1, 4.6]}}, "SiO₂": {"cell": "1.45 nm², with 135 atoms in the slab and its layer, 1×1 k-points and a cutoff of 540 eV", "not_searched": ["The clean face's reaction O–H* + HfCp₂Me₂ → O–Hf(C₅H₅)Me₂* + CpH wasn't searched here."], "whole_molecule": {"held_by": "no bond or hydrogen bond, going by distances", "shortest_distances_Å": {"its H to the face's O": 2.26}, "height_of_its_Hf_above_the_undisturbed_layer's_highest_heavy_atom_Å": 0.4, "bader_charge_of_the_bound_molecule_e": 0.0, "binding_energy_eV": {"r²SCAN+rVV10": -0.82, "rev-vdW-DF2": -0.73, "optB88-vdW": -1.1, "HSE06-D3(BJ)": -0.94, "ωB97M-V": -0.96, "spread": "0.37 eV (45%)"}, "vibrations": "estimated", "desorption": {"log10_prefactor_per_second_at_250_C": 17.8, "log10_rate_constant_per_second": {"r²SCAN+rVV10": [9.3, 11.0, 12.1], "rev-vdW-DF2": [10.4, 11.9, 12.8], "optB88-vdW": [6.0, 8.3, 9.8], "HSE06-D3(BJ)": [8.0, 9.9, 11.1], "ωB97M-V": [7.7, 9.7, 11.0], "spread": [4.4, 3.6, 3.0]}}}, "fastest_reaction_by_r²SCAN+rVV10_at_250_C": {"equation": "O–H* + HfCp₂Me₂ → O–Hf(C₅H₅)₂Me* + CH₄", "sort": "exchange of its Me with the face's O–H", "lengths_at_its_top_Å": {"O–H, parting": 1.14, "Hf–C, parting": 2.43, "H–C, forming": 1.47, "Hf–O, forming": 2.68}, "barrier_eV": {"r²SCAN+rVV10": 0.83, "rev-vdW-DF2": 0.83, "optB88-vdW": 0.83, "HSE06-D3(BJ)": 0.86, "ωB97M-V": 0.87, "spread": "0.04 eV (5%)"}, "top_eV": {"r²SCAN+rVV10": 0.01, "rev-vdW-DF2": 0.1, "optB88-vdW": -0.27, "HSE06-D3(BJ)": -0.08, "ωB97M-V": -0.09, "spread": "0.37 eV"}, "reaction_energy_with_the_by_product_in_the_gas_eV": {"r²SCAN+rVV10": -2.05, "rev-vdW-DF2": -1.93, "optB88-vdW": -2.31, "HSE06-D3(BJ)": -2.17, "ωB97M-V": -2.24, "spread": "0.38 eV (19%)"}, "desorption_barrier_of_the_by_product_eV": {"r²SCAN+rVV10": 0.1, "rev-vdW-DF2": 0.09, "optB88-vdW": 0.19, "HSE06-D3(BJ)": 0.09, "ωB97M-V": 0.12, "spread": "0.10 eV (100%)"}, "vibrations": "calculated and estimated", "log10_prefactor_per_second_at_250_C": 12.3, "notes_on_the_results": {"doubts": ["The search met a form of the layer that lies 0.30 eV below the one that it was given, and its energies count from that."]}}, "log10_rate_of_the_fastest_reaction_per_site_per_second": {"r²SCAN+rVV10": [-2.1, -2.0, -1.9], "rev-vdW-DF2": [-3.1, -2.9, -2.6], "optB88-vdW": [1.3, 0.7, 0.4], "HSE06-D3(BJ)": [-1.0, -1.1, -1.2], "ωB97M-V": [-0.9, -1.0, -1.1], "spread": [4.4, 3.6, 3.0]}, "notes_on_the_results": {"doubts": ["The search met a form of the layer that lies 0.30 eV below the one that it was given, and its energies count from that."]}}}, "comparison": {"about": "These are calculated steps on ideal slabs, and no forecast of whether or where a film grows, even where the methods agree. A rule that we built on such steps called 22 of 50 published cases of selective deposition rightly (44%), where always saying “no selectivity” gets 25. What follows comes from the same states as the rates above. The precursor's uptake is how often an empty site gains it for at least a second. Where the bound molecule stays that long, every collision is assumed to count, less any that a calculated saddle before that state turns back. Otherwise it's the collisions times the chance of its likeliest reaction that leaves its central atom there. It has a range where a product can fall back or carry that atom off, or where the whole molecule, if it ignored its neighbours, would fill most sites but leaves within a second, as the further step that uses that state up takes a second or no time. Where r²SCAN+rVV10 has a by-product leave within that second, its calculated exit is the further step, and gives no range. By our own criterion the inhibitor stays where a lone molecule takes the layer's form within 100 s at 100 Pa, and then can't return to the gas within a second. A form that loses an H to a metal, or an acidic one to a bare metallic nitride's N or a metal's adsorbed O (whose hop to the metal is assumed), stays instead unless it's over 0.2 eV uphill in free energy, with that H adsorbed or gone as H₂ at 0.1 Pa, and always where we lack the H's energy. The layer is then taken to be complete, unless heat removes one of its molecules, or takes one over the top of a scission on a metal (other than a β hydrogen's), within a second, which may only thin it, and the precursor then has no rate. Nor has it where a form that wouldn't last crosses such a top, or loses one of two fragments other than H, sooner than it returns to the gas. Otherwise, where no form stays the surface is taken to be clean, though a few molecules may still break there, and where only another form does, whose layer wasn't calculated, the precursor has no rate. A layer is full by our own cut-off on what a further molecule gains, and a missing molecule's site is as it was before the inhibitor came. Further bonds, cross-links and reactions of a molecule's leftover ligands are left out, and only a few sorts of loss were searched. A form that has given off a by-product is assumed not to return, though on a hydroxylated oxide it might, by taking a neighbouring OH's proton.", "the_inhibitor's_fate": {"W(110)": {"note": "These leave out a possible way of decomposing, which wasn't searched.", "r²SCAN+rVV10": ["thins or decomposes", "thins or decomposes", "thins or decomposes"], "rev-vdW-DF2": ["thins or decomposes", "thins or decomposes", "thins or decomposes"], "optB88-vdW": ["thins or decomposes", "thins or decomposes", "thins or decomposes"]}, "SiO₂": {"r²SCAN+rVV10": ["stays", "stays", "stays"], "rev-vdW-DF2": ["stays", "stays", "stays"], "optB88-vdW": ["stays", "stays", "stays"], "HSE06-D3(BJ)": ["stays", "stays", "stays"], "ωB97M-V": ["stays", "stays", "stays"]}}, "log10_of_the_precursor's_uptake_on_W(110)_over_that_on_SiO₂": {"without the inhibitor": {"r²SCAN+rVV10": [0.0, 0.0, 0.3], "rev-vdW-DF2": [0.0, 0.1, 0.4], "optB88-vdW": [0.0, 0.0, 0.0], "spread": [0.0, 0.1, 0.4]}}, "at_250_C": {"the inhibitor": "By r²SCAN+rVV10, on W(110) the inhibitor thins or decomposes, and on SiO₂ it stays. On W(110) heat breaks up a better-held molecule of the layer in very roughly 10^-6 s (C₄H₁₂NSi* → CH₃* + C₃H₉NSi*, +0.5 eV), though its fragments may rejoin. What that leaves can differ from the calculated gap. On W(110) H₂O removes a better-held molecule of the layer in about 10^1 s (C₄H₁₂NSi* + H₂O → C₄H₁₃NOSi + H*, +0.5 eV), which may only thin it, as it's crowded. What that leaves can differ from the calculated gap. On SiO₂ one more molecule would still lower the free energy, by up to 0.5 eV, so a real layer may be denser, and may block better. On SiO₂ each of its molecules keeps a reactive group on its Si, whose further reactions are left out.", "without the inhibitor": "By r²SCAN+rVV10, on W(110) the precursor binds by 4.4 eV and stays, and is assumed to be taken up at every collision, which is an upper limit, as any barrier on its way in is left out. On W(110) its bound state already has a bond far longer than in the gas, and so is partly reacted. On SiO₂ the precursor is taken up by reacting (O–H* + HfCp₂Me₂ → O–Hf(C₅H₅)₂Me* + CH₄), at about 10^4 s⁻¹. Its calculated uptake is within tenfold on the two by all 3 methods. It's over 1 s⁻¹ on both by all 3 methods."}}, "run_times": {"about": "Measured hours of all the calculations that this pair draws on, most of which other records share. A card is a GPU.", "programs": ["dft", "dft", "PET-MAD-S 1.6.0", "dft-python", "simple-dftd3 1.7"], "r²SCAN+rVV10": {"core_hours": 1666.38, "card_hours": 0.38}, "rev-vdW-DF2": {"core_hours": 140.7}, "optB88-vdW": {"core_hours": 156.74}, "HSE06-D3(BJ)": {"core_hours": 28.21, "card_hours": 0.16}, "ωB97M-V": {"core_hours": 56.9, "card_hours": 0.33}, "searches, and other runs": {"core_hours": 652.67, "card_hours": 0.22}}}